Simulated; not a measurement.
{"fragment": "Al(CH3)2Cl", "formula": "AlC2H6Cl", "face": "Ni₂Al₃(10-11)", "about": "Part of a network of reactions for the thermal atomic layer deposition of Ni2Al3 on itself. The slab was cut from the crystal at rev-vdW-DF2's lattice (a = 4.023, c = 4.895 Å), and is 8.5 Å thick, with its lowest 56% of atoms held and Al outermost. In rev-vdW-DF2 it had the lowest surface energy of 27 endings of 9 low-index faces that aren't polar, each in its smallest cell, at chemical potentials midway between those of the film's equilibria with its two neighbouring solids. In rev-vdW-DF2's tests of this slab with Cl, CO and an adatom, a finer k-mesh than the energies' moved an energy of adsorption by up to 0.01 eV (0.9%), a wider cell (where the site was the same) by 0.01 eV (0.9%), and more held layers by 0.04 eV (2.9%), where the percentages are of those energies' mean size.", "method": "Plane-wave PAW DFT. rev-vdW-DF2 made the structures and vibrations, from starts that learned potentials proposed, and r²SCAN+rVV10, optB88-vdW and RPBE are single points on those structures. optB88-vdW is close kin to rev-vdW-DF2, so their agreement shows little, and RPBE has no dispersion, so it binds large fragments too weakly. A star marks what is adsorbed. Each fragment is alone in its cell on a clean face, where a film that grows is crowded and rough. Energies are electronic, with no zero-point energy unless they say so. The slab is Al60Ni30, with its lowest 50 atoms held, in a cell of 1.21 nm² by 27.5 Å, with a dipole correction. Its k-mesh is 2×2 shifted for structures and 3×3 for energies, which are extrapolated from a Gaussian smearing of 0.2 eV. Each energy had a search for lower electronic states. rev-vdW-DF2's also tested for a magnet, and the other methods have spin only where it found one. Free molecules and solids were relaxed in rev-vdW-DF2 too, in cells and meshes of their own, and each method has one cutoff for them and the slab. Atoms count as bonded within 1.22 times the sum of their covalent radii plus 0.1 Å, and hollows of different stacking aren't told apart. Wavenumbers are with the slab held still, so by the reduced mass the stretch of a bond to one of its atoms is too low, by up to about half where that atom is much the lighter.", "search": "The learned potential PET-MAD relaxed 112 starts, which were made by bringing the free molecule down onto the face, and as that could put its centre on the slab, 48 more that were docked. It then tried 64 changes to the lowest. Another learned potential relaxed 144 more starts. DFT relaxed 5 of the proposed structures.", "known_errors": ["Against 9 binding energies of H, O and small molecules on Ru, Rh and Ir, derived from measurements, the mean absolute error was 0.33 eV (29% of the mean size) in rev-vdW-DF2, 0.49 (43%) in r²SCAN+rVV10, 0.33 (29%) in optB88-vdW and 0.29 (25%) in RPBE. In rev-vdW-DF2, all of them were too strong. RPBE's error is mostly that of NH₃ and two alkanes, which it binds too weakly or not at all. In rev-vdW-DF2, 7 differences between them of over 0.2 eV (0.61 on average) were 25% off, and 100% had the right sign. So rev-vdW-DF2 missed our pass mark (0.2 eV and 25%, with differences under 50% off and 85% right in sign). Trends between faces are barely tested. No measured case had a halogen, a precursor or a large ligand, or was on Mo or a compound.", "In all 26 whole reactions that were checked against tabulated enthalpies (of metal halides, carbonyls and RuO₄), all four methods put the way from the gaseous precursor to the film too far uphill, by a mean 1.6 to 1.9 eV a molecule (47% to 57% of the mean size). Their spread doesn't show this error, and how it's shared among the steps is unknown.", "A random 75 early fragments were searched again, about three times as hard and from another seed. In rev-vdW-DF2 that found a state over 0.1 eV lower (3% of a mean formation energy) in 6 of them, by at most 0.8 eV. The larger ones among them had had about 50 to 65 starts on PET-MAD, where later ones have 112."], "adsorption_energy_eV": {"reaction": "Al(CH3)2Cl(g) → Al(CH3)2Cl*", "rev-vdW-DF2": -1.71, "r²SCAN+rVV10": -1.84, "optB88-vdW": -1.76, "RPBE": -0.93, "range": "0.91 eV, 58% of their mean size (0.13 eV without RPBE)", "signs": "agree"}, "formation_energy_eV": {"reaction": "Al(solid) + 2 CH4(g) + HCl(g) → Al(CH3)2Cl* + 1.5 H2(g)", "rev-vdW-DF2": -1.56, "r²SCAN+rVV10": -1.61, "optB88-vdW": -1.83, "RPBE": -0.68, "range": "1.15 eV, 81% of their mean size (0.27 eV without RPBE)", "signs": "agree"}, "desorption": {"about": "Whole, by detailed balance with an ideal gas, assuming that every collision sticks with no barrier, on 15 sites a nm². It may react sooner. The adsorbate's atoms vibrate harmonically on a rigid slab, with imaginary modes and those under 50 cm⁻¹ raised to that, which understates the entropy of what is loosely bound.", "°C": [200, 300, 400], "rev-vdW-DF2_zero_point_change_on_adsorbing_eV": 0.0, "free_energy_of_adsorption_at_10_Pa_eV": {"rev-vdW-DF2": [-0.34, -0.06, 0.22], "r²SCAN+rVV10": [-0.46, -0.19, 0.09], "optB88-vdW": [-0.38, -0.11, 0.17], "RPBE": [0.44, 0.72, 0.99]}, "log10_rate_constant_per_s": {"rev-vdW-DF2": [0.3, 3.4, 5.5], "r²SCAN+rVV10": [-1.0, 2.3, 4.5], "optB88-vdW": [-0.2, 3.0, 5.1], "RPBE": [8.6, 10.2, 11.3], "range": [9.6, 7.9, 6.8], "range_without_RPBE": [1.3, 1.1, 1.0]}}, "in_rev-vdW-DF2": {"bonded": "Al to 2 Al; C to 1 Al; Cl to 1 Al", "bonds_to_the_slab_Å": {"Al1–Al(s)": [2.52, 3.02], "C2–Al(s)": [2.14], "Cl10–Al(s)": [2.4]}, "own_bonds_Å": {"Al1–C2": 2.25, "Al1–C6": 1.96, "Al1–Cl10": 2.37}, "bader_charge_e": -1.25, "bader_charges_e": {"Al1": 1.19, "C2": -0.89, "C6": -0.7, "Cl10": -0.89}, "work_function_eV": {"clean": 3.87, "with_it": 3.94}, "largest_move_of_a_slab_atom_Å": 0.51, "wavenumbers_cm-1": "68 71 82 104 122 126 146 184 226 230 260 285 365 466 611 622 650 654 1179 1200 1370 1389 1399 1406 2867 2901 2929 2982 3003 3006", "poses_and_their_eV_above_it_on_the_structures_mesh": [["Al to 2 Al; C to 1 Al; Cl to 1 Al", 0.0], ["Al to 1 Al; Cl to 1 Al", 0.05], ["Al to 2 Al; C to 1 Al; Cl to 1 Al", 0.11], ["Al to 1 Al; Cl to 1 Al", 0.17], ["Al to 4 Al; C to 1 Al; Cl to 1 Al", 0.32]], "structure_Å": "Al1 0.00 0.00 2.41; C2 0.78 -2.11 2.44; H3 -0.06 -2.09 3.17; H4 1.70 -1.82 2.97; H5 0.86 -3.21 2.29; C6 0.53 0.59 4.21; H7 1.62 0.61 4.32; H8 0.12 -0.07 5.00; H9 0.16 1.61 4.40; Cl10 -2.36 -0.18 2.52; Al(s) 0.74 -2.03 0.31; Al(s) 0.20 0.82 0.04; Al(s) -2.68 -0.22 0.14"}, "run_times": ["a search for a fragment's poses with the learned potential PET-MAD (100 atoms): 1,161 s on 16 vCPUs (Intel Xeon).", "relaxations with a learned potential, and not DFT (100 atoms): 52 s on one shared H100.", "rev-vdW-DF2 relaxation of a slab, 6 runs (90 to 100 atoms): 31 to 241 s each on 16 vCPUs (AMD EPYC).", "rev-vdW-DF2 single point on a slab, with a search for lower electronic states, 4 runs (90 to 100 atoms): 22 to 799 s each on 16 vCPUs (AMD EPYC, Intel Xeon).", "r²SCAN+rVV10 single point on a slab, with a search for lower electronic states, 2 runs (90 to 100 atoms): 209 to 550 s each on 16 vCPUs (Intel Xeon).", "optB88-vdW single point on a slab, with a search for lower electronic states, 2 runs (90 to 100 atoms): 72 to 123 s each on 16 vCPUs (AMD EPYC, Intel Xeon).", "RPBE single point on a slab, with a search for lower electronic states, 2 runs (90 to 100 atoms): 53 to 205 s each on 16 vCPUs (AMD EPYC, Intel Xeon).", "rev-vdW-DF2 force constants of an adsorbate by finite differences in the DFT code, 2 runs (100 atoms): 430 to 688 s each on 16 vCPUs (AMD EPYC)."]}